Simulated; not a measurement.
{"formula": "Zr5CuPb3", "space_group": "P6_3/mcm", "property": "optical response and colour of a metal", "method": {"name": "r²SCAN", "program": "dft", "known_error": "In our tests on 21 metals, its reflectance near 633 nm missed the measured one by 4 percentage points in the median, but by 19 to 28 in copper, TiN and AuAl₂, and in an earlier test by 38 in VN."}, "notes": ["The spectrum is that of independent particles, without local fields or spin–orbit coupling. The free electrons' damping isn't calculated, but taken as 0.1 eV. The transitions between bands are smeared by 0.1 eV, and their lifetimes, which would smooth peaks and dips, are left out.", "A reflectance is a flat surface's at normal incidence, and the colour is that of its mirror reflection in daylight. They and ε are means over polarisations. The film is free-standing and has that mean ε, and the sunlight is AM1.5G. The sphere is far smaller than the wavelength, and a value for a range is a mean over photon energy. The dip is the lowest clear local minimum from 390 to 750 nm, and its place is only rough.", "The lowest plasmon is taken as the first energy at which ε₁ rises through zero with an ε₂ under 2, or under 5 if that zero is sharp. The strongest peak of energy loss can lie far higher. Over 8 eV ε₁ often grazes zero, so the plasmon can be many eV wide, and another zero could have counted. Its energy hasn't been tested against measurement."], "structure": {"cell": {"a": 8.75, "c": 5.93}, "sites": [["Zr", "4d", "1/3", "2/3", 0], ["Zr", "6g", 0.2565, 0, 0.25], ["Cu", "2b", 0, 0, 0], ["Pb", "6g", 0.6126, 0, 0.25]], "relaxed_in": "r²SCAN", "starting_structure": "a calculated one from the Materials Project"}, "values": {"unscreened_plasma_energy_of_free_electrons_eV": 2.7, "least_unscreened_plasma_energy_over_polarisations_eV": 1.73, "polarisation_of_plasmon_and_onset": "along c", "lowest_plasmon_eV": 15.43, "interband_onset_eV": null, "reflectance_percent": {"450 nm": 46, "550 nm": 48, "633 nm": 47, "650 nm": 46}, "permittivity_at_633_nm": {"ε1": 8.8, "ε2": 17}, "dip_in_reflectance": {"wavelength_nm": 690, "reflectance_percent": 45}, "interband_ε2": {"0.5 eV": 72, "0.75 eV": 26, "1 eV": 20, "1.25 eV": 22, "1.5 eV": 20, "2 eV": 17, "3 eV": 14, "5 eV": 13}, "colour_CIELAB": {"L*": 75, "a*": -2, "b*": 2, "C*": 3}, "sunlight_absorbed_by_an_opaque_piece_percent": 49, "daylight_through_a_10_nm_film_percent": 25, "width_of_hyperbolic_range_eV": 0.0, "absorption_of_a_small_sphere_in_water_um2_per_um3": {"400 to 700 nm": 13, "700 to 1350 nm": 5.8}, "mean_interband_ε2_from_800_to_2500_nm": 27}, "ground_state": {"method": "r²SCAN", "program": "dft", "energy_above_hull_meV_per_atom": 0, "magnetic_order": "none"}, "notes_on_the_results": {"notes": ["The free electrons' plasma energy is 2.70 eV (1.7 across c and 4.0 along c). The plasmon is given for light polarised along c, where the crystal conducts best. That polarisation's ε₁ first rises through zero at 1.80 eV, but with an ε₂ of 17 that is too damped to count as a plasmon. The lowest zero that is sharp, or has little loss, is the plasmon at 15.43 eV.", "For light polarised along c, the ε₂ of the transitions between bands is already over 1 at 0.3 eV, the lowest energy that is looked at, so no onset is given. A clear window, in which it stays under 1 just above the plasmon, is looked for only where the plasmon lies under 5 eV.", "At 633 nm, depending on the polarisation, it reflects 46% across c and 50% along c, a contrast of 4 points.", "The absorption of a small sphere of it in water has no strong, clear peak between 0.5 and 5 eV, but rises to 41 μm² per μm³ by 5 eV. The sphere's plasmon needs ε₁ near −3.5 and a small ε₂.", "From 0.70 eV to 1.79 eV, ε₁ is negative for one polarisation and positive for another, and that is the widest of several such stretches. But to count as hyperbolic it has to be larger in size than ε₂ in both, and no such range is 0.05 eV wide. Within that stretch it comes nearest at 0.99 eV, where ε is 11 + 23i across c and −9.0 + 16i along c."]}, "run_times": {"this_property": ["r²SCAN single point with independent-particle optics (18 atoms, 200 k-points, 284 bands, k·p interpolation between the k-points): 3.8 min on 4 vCPUs (AMD EPYC)."]}}